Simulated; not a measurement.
{"material": "amorphous Zr₀.₇La₀.₃O₁.₁₃N₀.₄₈ on 4H-SiC", "family": "amorphous insulators on GaN and silicon carbide", "design": {"channel": "4H-SiC", "host": "Zr", "guest": "La", "share": 0.3, "nitrogen": 0.3}, "what": "one periodic stack of amorphous Zr₀.₇La₀.₃O₁.₁₃N₀.₄₈ and 4H-SiC(0001), with two interfaces", "formula": "La11Zr26C120H24N21O49Si120", "method": "Quenched from the melt with the learned potential PET-MAD, and partly relaxed in r²SCAN with the channel's inner planes held. The barriers use this stack's line-up, HSE06 edges for the channel, and dielectric-dependent PBE0 edges for the vibrating glass. The channel is two mirrored halves, whose backs are capped with hydrogen and face each other across a gap.", "check_against_measurements": {"summary": "Barriers for holes were compared with 18 photoemission values from three groups, mostly of simple oxides on GaN. A change of insulator within one group's values was 0.63 eV off, against 1.03 eV for predicting no change, but among the metal oxides alone it was hardly better than predicting no change. Barriers for electrons failed the same check (1.6 eV off, no better than no change), and oxynitrides, the interface's own dipole and the other properties are unchecked.", "properties": {"barrier for holes": {"bar": "missed, with an error in a change of 0.63 eV, where 0.5 was allowed and predicting no change gives 1.03", "least_change_taken_as_resolved": "0.65 eV"}}, "failed": {"barrier for electrons": "an error in a change of 1.63 eV, against a bar of 0.50 and 1.60 for predicting no change"}}, "known_limit": "Against 12 measured cases on GaN and SiC, ten of this method's conduction edges were within about 0.8 eV, as often high as low. MgO's was about 3 eV too low, and that of an oxide of Al and Ti 1.5 eV too high. So a change in the barrier for electrons between insulators was no better than predicting none.", "caveats": ["By our own rule, a cell is partly crystallised if its cations' strongest Bragg peak is over half a perfect crystal's. Glassy ones have 0.15 to 0.4 of it, and some lie between.", "The hybrid's gaps of these glasses can miss those of real films by about 2 eV either way. Silica's is 9.9 eV against a measured 8.9 (Afanas'ev and Stesmans, 2000), and MgO's barriers on GaN are 2.3 eV for holes and 0.1 for electrons, against a measured 1.2 and 2.8 (Supardan and colleagues, 2019)."], "quench_ps": 13.8, "partly_crystallised": false, "strongest_bragg_peak_of_the_cations": 0.354, "barriers_ev": {"electrons": 0.299, "holes": 0.443}, "r2scan_gap_at_one_k_point_ev": 1.241, "largest_force_left_ev_angstrom": 0.47, "structure_from_learned_potential": {"lattice_angstrom": [[9.228, 5.328, 0.0], [-9.228, 5.328, 0.0], [0.0, 0.0, 45.745]], "sites_fractional": [["Si", 0.9985, 0.5012, 0.5996], ["Si", 0.1669, 0.8328, 0.5977], ["Si", 0.0006, 0.0007, 0.5967], ["Si", 0.1648, 0.3361, 0.5993], ["Si", 0.3347, 0.6709, 0.5994], ["Si", 0.3332, 0.1696, 0.5977], ["Si", 0.4982, 0.5044, 0.5999], ["Si", 0.6681, 0.8366, 0.6015], ["Si", 0.501, 0.0032, 0.6003], ["Si", 0.6634, 0.3358, 0.5985], ["Si", 0.8303, 0.6674, 0.5997], ["Si", 0.8351, 0.1714, 0.5995], ["C", 0.167, 0.667, 0.585], ["C", 0.3336, 0.002, 0.5852], ["C", 0.1671, 0.1701, 0.585], ["C", 0.3319, 0.5027, 0.5855], ["C", 0.5017, 0.8368, 0.5861], ["C", 0.4984, 0.3369, 0.5849], ["C", 0.6662, 0.6698, 0.5858], ["C", 0.8327, 0.002, 0.5855], ["C", 0.666, 0.1692, 0.5854], ["C", 0.8315, 0.5016, 0.5855], ["C", 0.9988, 0.8319, 0.5851], ["C", 0.0002, 0.336, 0.585], ["Si", 0.1669, 0.6663, 0.544], ["Si", 0.3339, 0.0003, 0.544], ["Si", 0.1664, 0.1672, 0.5437], ["Si", 0.3331, 0.5007, 0.5443], ["Si", 0.5006, 0.834, 0.5446], ["Si", 0.4999, 0.3342, 0.5439], ["Si", 0.6664, 0.6673, 0.5446], ["Si", 0.833, 1.0, 0.5443], ["Si", 0.6664, 0.1669, 0.5443], ["Si", 0.8328, 0.5002, 0.5443], ["Si", 0.9993, 0.8329, 0.5438], ["Si", 0.0, 0.3339, 0.5442], ["C", 0.1667, 0.5, 0.5304], ["C", 0.3333, 0.8333, 0.5304], ["C", 0.1667, 1.0, 0.5304], ["C", 0.3333, 0.3333, 0.5304], ["C", 0.5, 0.6667, 0.5304], ["C", 0.5, 0.1667, 0.5304], ["C", 0.6667, 0.5, 0.5304], ["C", 0.8333, 0.8333, 0.5304], ["C", 0.6667, 1.0, 0.5304], ["C", 0.8333, 0.3333, 0.5304], ["C", 0.0, 0.6667, 0.5304], ["C", 0.0, 0.1667, 0.5304], ["Si", 0.1667, 0.5, 0.489], ["Si", 0.3333, 0.8333, 0.489], ["Si", 0.1667, 1.0, 0.489], ["Si", 0.3333, 0.3333, 0.489], ["Si", 0.5, 0.6667, 0.489], ["Si", 0.5, 0.1667, 0.489], ["Si", 0.6667, 0.5, 0.489], ["Si", 0.8333, 0.8333, 0.489], ["Si", 0.6667, 1.0, 0.489], ["Si", 0.8333, 0.3333, 0.489], ["Si", 0.0, 0.6667, 0.489], ["Si", 0.0, 0.1667, 0.489], ["C", 0.1667, 0.6667, 0.4752], ["C", 0.3333, 0.0, 0.4752], ["C", 0.1667, 0.1667, 0.4752], ["C", 0.3333, 0.5, 0.4752], ["C", 0.5, 0.8333, 0.4752], ["C", 0.5, 0.3333, 0.4752], ["C", 0.6667, 0.6667, 0.4752], ["C", 0.8333, 0.0, 0.4752], ["C", 0.6667, 0.1667, 0.4752], ["C", 0.8333, 0.5, 0.4752], ["C", 0.0, 0.8333, 0.4752], ["C", 0.0, 0.3333, 0.4752], ["Si", 0.1667, 0.6667, 0.4339], ["Si", 0.3333, 0.0, 0.4339], ["Si", 0.1667, 0.1667, 0.4339], ["Si", 0.3333, 0.5, 0.4339], ["Si", 0.5, 0.8333, 0.4339], ["Si", 0.5, 0.3333, 0.4339], ["Si", 0.6667, 0.6667, 0.4339], ["Si", 0.8333, 0.0, 0.4339], ["Si", 0.6667, 0.1667, 0.4339], ["Si", 0.8333, 0.5, 0.4339], ["Si", 0.0, 0.8333, 0.4339], ["Si", 0.0, 0.3333, 0.4339], ["C", 1.0, 0.5, 0.4203], ["C", 0.1667, 0.8333, 0.4203], ["C", 0.0, 0.0, 0.4203], ["C", 0.1667, 0.3333, 0.4203], ["C", 0.3333, 0.6667, 0.4203], ["C", 0.3333, 0.1667, 0.4203], ["C", 0.5, 0.5, 0.4203], ["C", 0.6667, 0.8333, 0.4203], ["C", 0.5, 1.0, 0.4203], ["C", 0.6667, 0.3333, 0.4203], ["C", 0.8333, 0.6667, 0.4203], ["C", 0.8333, 0.1667, 0.4203], ["Si", 1.0, 0.5, 0.3789], ["Si", 0.1667, 0.8333, 0.3789], ["Si", 0.0, 0.0, 0.3789], ["Si", 0.1667, 0.3333, 0.3789], ["Si", 0.3333, 0.6667, 0.3789], ["Si", 0.3333, 0.1667, 0.3789], ["Si", 0.5, 0.5, 0.3789], ["Si", 0.6667, 0.8333, 0.3789], ["Si", 0.5, 1.0, 0.3789], ["Si", 0.6667, 0.3333, 0.3789], ["Si", 0.8333, 0.6667, 0.3789], ["Si", 0.8333, 0.1667, 0.3789], ["C", 0.1667, 0.6667, 0.3651], ["C", 0.3333, 0.0, 0.3651], ["C", 0.1667, 0.1667, 0.3651], ["C", 0.3333, 0.5, 0.3651], ["C", 0.5, 0.8333, 0.3651], ["C", 0.5, 0.3333, 0.3651], ["C", 0.6667, 0.6667, 0.3651], ["C", 0.8333, 0.0, 0.3651], ["C", 0.6667, 0.1667, 0.3651], ["C", 0.8333, 0.5, 0.3651], ["C", 0.0, 0.8333, 0.3651], ["C", 0.0, 0.3333, 0.3651], ["H", 0.1667, 0.6667, 0.3417], ["H", 0.3333, 0.0, 0.3417], ["H", 0.1667, 0.1667, 0.3417], ["H", 0.3333, 0.5, 0.3417], ["H", 0.5, 0.8333, 0.3417], ["H", 0.5, 0.3333, 0.3417], ["H", 0.6667, 0.6667, 0.3417], ["H", 0.8333, 0.0, 0.3417], ["H", 0.6667, 0.1667, 0.3417], ["H", 0.8333, 0.5, 0.3417], ["H", 0.0, 0.8333, 0.3417], ["H", 0.0, 0.3333, 0.3417], ["Si", 0.9987, 0.5109, 0.001], ["Si", 0.169, 0.8456, 0.9981], ["Si", 0.992, 0.9983, 1.0], ["Si", 0.1695, 0.3252, 0.9998], ["Si", 0.3309, 0.6689, 0.9991], ["Si", 0.3402, 0.1682, 0.0026], ["Si", 0.4966, 0.499, 0.0007], ["Si", 0.6651, 0.8309, 0.9981], ["Si", 0.5041, 0.0008, 0.9976], ["Si", 0.6664, 0.3364, 0.9991], ["Si", 0.8299, 0.6658, 0.0039], ["Si", 0.8393, 0.1781, 0.9994], ["C", 0.168, 0.6755, 0.0133], ["C", 0.339, 0.0015, 0.0139], ["C", 0.1658, 0.1601, 0.0143], ["C", 0.3308, 0.4999, 0.0132], ["C", 0.5002, 0.8333, 0.0127], ["C", 0.5024, 0.3371, 0.0148], ["C", 0.6627, 0.6661, 0.0143], ["C", 0.8298, 0.0033, 0.013], ["C", 0.6679, 0.17, 0.0125], ["C", 0.8294, 0.4987, 0.0152], ["C", 0.9983, 0.8355, 0.0139], ["C", 0.007, 0.3413, 0.0131], ["Si", 0.1675, 0.6689, 0.0546], ["Si", 0.3345, 0.9994, 0.0549], ["Si", 0.166, 0.1651, 0.0553], ["Si", 0.3326, 0.5001, 0.0548], ["Si", 0.5001, 0.8337, 0.0543], ["Si", 0.5009, 0.3342, 0.0555], ["Si", 0.6659, 0.6667, 0.0554], ["Si", 0.8323, 0.0006, 0.0545], ["Si", 0.6665, 0.1669, 0.0543], ["Si", 0.8323, 0.4994, 0.0558], ["Si", 0.9999, 0.8336, 0.0552], ["Si", 0.0016, 0.3349, 0.0546], ["C", 0.1667, 0.5, 0.0687], ["C", 0.3333, 0.8333, 0.0687], ["C", 0.1667, 1.0, 0.0687], ["C", 0.3333, 0.3333, 0.0687], ["C", 0.5, 0.6667, 0.0687], ["C", 0.5, 0.1667, 0.0687], ["C", 0.6667, 0.5, 0.0687], ["C", 0.8333, 0.8333, 0.0687], ["C", 0.6667, 1.0, 0.0687], ["C", 0.8333, 0.3333, 0.0687], ["C", 0.0, 0.6667, 0.0687], ["C", 0.0, 0.1667, 0.0687], ["Si", 0.1667, 0.5, 0.1101], ["Si", 0.3333, 0.8333, 0.1101], ["Si", 0.1667, 1.0, 0.1101], ["Si", 0.3333, 0.3333, 0.1101], ["Si", 0.5, 0.6667, 0.1101], ["Si", 0.5, 0.1667, 0.1101], ["Si", 0.6667, 0.5, 0.1101], ["Si", 0.8333, 0.8333, 0.1101], ["Si", 0.6667, 1.0, 0.1101], ["Si", 0.8333, 0.3333, 0.1101], ["Si", 0.0, 0.6667, 0.1101], ["Si", 0.0, 0.1667, 0.1101], ["C", 0.1667, 0.6667, 0.1239], ["C", 0.3333, 0.0, 0.1239], ["C", 0.1667, 0.1667, 0.1239], ["C", 0.3333, 0.5, 0.1239], ["C", 0.5, 0.8333, 0.1239], ["C", 0.5, 0.3333, 0.1239], ["C", 0.6667, 0.6667, 0.1239], ["C", 0.8333, 0.0, 0.1239], ["C", 0.6667, 0.1667, 0.1239], ["C", 0.8333, 0.5, 0.1239], ["C", 0.0, 0.8333, 0.1239], ["C", 0.0, 0.3333, 0.1239], ["Si", 0.1667, 0.6667, 0.1651], ["Si", 0.3333, 0.0, 0.1651], ["Si", 0.1667, 0.1667, 0.1651], ["Si", 0.3333, 0.5, 0.1651], ["Si", 0.5, 0.8333, 0.1651], ["Si", 0.5, 0.3333, 0.1651], ["Si", 0.6667, 0.6667, 0.1651], ["Si", 0.8333, 0.0, 0.1651], ["Si", 0.6667, 0.1667, 0.1651], ["Si", 0.8333, 0.5, 0.1651], ["Si", 0.0, 0.8333, 0.1651], ["Si", 0.0, 0.3333, 0.1651], ["C", 1.0, 0.5, 0.1788], ["C", 0.1667, 0.8333, 0.1788], ["C", 0.0, 0.0, 0.1788], ["C", 0.1667, 0.3333, 0.1788], ["C", 0.3333, 0.6667, 0.1788], ["C", 0.3333, 0.1667, 0.1788], ["C", 0.5, 0.5, 0.1788], ["C", 0.6667, 0.8333, 0.1788], ["C", 0.5, 1.0, 0.1788], ["C", 0.6667, 0.3333, 0.1788], ["C", 0.8333, 0.6667, 0.1788], ["C", 0.8333, 0.1667, 0.1788], ["Si", 1.0, 0.5, 0.2202], ["Si", 0.1667, 0.8333, 0.2202], ["Si", 0.0, 0.0, 0.2202], ["Si", 0.1667, 0.3333, 0.2202], ["Si", 0.3333, 0.6667, 0.2202], ["Si", 0.3333, 0.1667, 0.2202], ["Si", 0.5, 0.5, 0.2202], ["Si", 0.6667, 0.8333, 0.2202], ["Si", 0.5, 1.0, 0.2202], ["Si", 0.6667, 0.3333, 0.2202], ["Si", 0.8333, 0.6667, 0.2202], ["Si", 0.8333, 0.1667, 0.2202], ["C", 0.1667, 0.6667, 0.2339], ["C", 0.3333, 0.0, 0.2339], ["C", 0.1667, 0.1667, 0.2339], ["C", 0.3333, 0.5, 0.2339], ["C", 0.5, 0.8333, 0.2339], ["C", 0.5, 0.3333, 0.2339], ["C", 0.6667, 0.6667, 0.2339], ["C", 0.8333, 0.0, 0.2339], ["C", 0.6667, 0.1667, 0.2339], ["C", 0.8333, 0.5, 0.2339], ["C", 0.0, 0.8333, 0.2339], ["C", 0.0, 0.3333, 0.2339], ["H", 0.1667, 0.6667, 0.2573], ["H", 0.3333, 0.0, 0.2573], ["H", 0.1667, 0.1667, 0.2573], ["H", 0.3333, 0.5, 0.2573], ["H", 0.5, 0.8333, 0.2573], ["H", 0.5, 0.3333, 0.2573], ["H", 0.6667, 0.6667, 0.2573], ["H", 0.8333, 0.0, 0.2573], ["H", 0.6667, 0.1667, 0.2573], ["H", 0.8333, 0.5, 0.2573], ["H", 0.0, 0.8333, 0.2573], ["H", 0.0, 0.3333, 0.2573], ["O", 0.9831, 0.5309, 0.9664], ["La", 0.9197, 0.7075, 0.9378], ["O", 0.486, 0.8306, 0.7991], ["La", 0.6559, 0.5309, 0.8597], ["N", 0.343, 0.8725, 0.6927], ["O", 0.4868, 0.4901, 0.9645], ["O", 0.8078, 0.311, 0.6979], ["La", 0.117, 0.5598, 0.7372], ["N", 0.8007, 0.5992, 0.8102], ["O", 0.5004, 0.6505, 0.8567], ["Zr", 0.4756, 0.3384, 0.6637], ["N", 0.9501, 0.2388, 0.8149], ["O", 0.1948, 0.2375, 0.7767], ["N", 0.666, 0.8102, 0.9612], ["N", 0.1673, 0.8794, 0.9614], ["O", 0.6475, 0.3304, 0.6347], ["O", 0.0785, 0.9277, 0.9099], ["Zr", 0.6242, 0.8783, 0.8649], ["N", 0.4937, 0.5037, 0.6371], ["Zr", 0.3057, 0.9963, 0.662], ["La", 0.9236, 0.0359, 0.6627], ["La", 0.3646, 0.5536, 0.7955], ["N", 0.6753, 0.8391, 0.639], ["N", 0.0553, 0.3965, 0.8881], ["O", 0.3338, 0.1713, 0.6339], ["Zr", 0.2035, 0.0508, 0.781], ["N", 0.2322, 0.0341, 0.8262], ["Zr", 0.9717, 0.1545, 0.7789], ["Zr", 0.5817, 0.0371, 0.781], ["O", 0.5135, 0.2605, 0.8692], ["La", 0.005, 0.6583, 0.6698], ["Zr", 0.0066, 0.5583, 0.8763], ["O", 0.6554, 0.4844, 0.6875], ["O", 0.1475, 0.5319, 0.6881], ["O", 0.5321, 0.8346, 0.9068], ["Zr", 0.951, 0.897, 0.8734], ["La", 0.9071, 0.4338, 0.8007], ["N", 0.4883, 0.3432, 0.7474], ["O", 0.7922, 0.8538, 0.8387], ["O", 0.8585, 0.2049, 0.9642], ["O", 0.4817, 0.6621, 0.684], ["N", 0.8378, 0.1779, 0.6363], ["Zr", 0.3895, 0.0264, 0.7256], ["O", 0.3215, 0.2262, 0.9136], ["O", 0.2314, 0.3689, 0.8449], ["O", 0.6609, 0.3481, 0.9633], ["Zr", 0.6688, 0.6741, 0.665], ["O", 0.9972, 0.5098, 0.6345], ["N", 0.4633, 0.3804, 0.8194], ["O", 0.8298, 0.8095, 0.6919], ["Zr", 0.1741, 0.0774, 0.9423], ["O", 0.6071, 0.6334, 0.7789], ["Zr", 0.7973, 0.7742, 0.7976], ["N", 0.7673, 0.1004, 0.8733], ["O", 0.0785, 0.6446, 0.9164], ["N", 0.2223, 0.0718, 0.7335], ["Zr", 0.5378, 0.6583, 0.9311], ["Zr", 0.6405, 0.1857, 0.8515], ["Zr", 0.0112, 0.9084, 0.722], ["O", 0.9065, 0.6877, 0.876], ["La", 0.2866, 0.8328, 0.8208], ["O", 0.1684, 0.8315, 0.6333], ["Zr", 0.798, 0.1427, 0.7244], ["O", 0.1084, 0.9548, 0.6789], ["O", 0.4943, 0.9596, 0.8531], ["O", 0.3157, 0.3482, 0.6883], ["O", 0.787, 0.8618, 0.898], ["Zr", 0.285, 0.5336, 0.8719], ["Zr", 0.3177, 0.2229, 0.8483], ["O", 0.2906, 0.487, 0.7466], ["O", 0.9784, 0.995, 0.9637], ["O", 0.9583, 0.304, 0.7524], ["O", 0.6848, 0.0207, 0.6867], ["Zr", 0.4999, 0.8494, 0.6674], ["N", 0.4747, 0.1749, 0.689], ["N", 0.6054, 0.132, 0.7393], ["O", 0.5105, 0.995, 0.9617], ["O", 0.172, 0.2941, 0.9647], ["O", 0.784, 0.4494, 0.7568], ["O", 0.3525, 0.9704, 0.772], ["O", 0.8296, 0.6714, 0.6357], ["Zr", 0.6938, 0.1948, 0.6601], ["O", 0.1654, 0.3371, 0.635], ["N", 0.4964, 0.0046, 0.638], ["O", 0.3232, 0.6661, 0.9632], ["La", 0.7467, 0.0217, 0.932], ["O", 0.3295, 0.5448, 0.9146], ["Zr", 0.2814, 0.4985, 0.6647], ["Zr", 0.6555, 0.3507, 0.7227], ["La", 0.0944, 0.431, 0.939], ["O", 0.1604, 0.6035, 0.7882], ["O", 0.7591, 0.0241, 0.7648], ["Zr", 0.6084, 0.4385, 0.7867], ["O", 0.8233, 0.4005, 0.8539], ["O", 0.0298, 0.7289, 0.7219], ["O", 0.0789, 0.1111, 0.8668], ["O", 0.9569, 0.0866, 0.7148], ["O", 0.3605, 0.1805, 0.967], ["N", 0.1988, 0.6551, 0.8568], ["N", 0.6262, 0.54, 0.9139], ["La", 0.3192, 0.8336, 0.9288], ["Zr", 0.9813, 0.2283, 0.8587], ["N", 0.9817, 0.9324, 0.7735], ["Zr", 0.5106, 0.351, 0.9356], ["Zr", 0.2975, 0.3065, 0.7335], ["N", 0.6433, 0.2114, 0.8072], ["O", 0.3403, 0.6765, 0.6357]]}, "structure_after_r2scan": {"lattice_angstrom": [[9.228, 5.328, 0.0], [-9.228, 5.328, 0.0], [0.0, 0.0, 45.745]], "sites_fractional": [["Si", 0.9975, 0.4984, 0.5997], ["Si", 0.1682, 0.8305, 0.5985], ["Si", 0.9997, 0.9984, 0.5904], ["Si", 0.1644, 0.3354, 0.5996], ["Si", 0.3341, 0.6677, 0.5998], ["Si", 0.334, 0.165, 0.5986], ["Si", 0.4967, 0.4993, 0.6008], ["Si", 0.6666, 0.8307, 0.6023], ["Si", 0.5009, 0.0003, 0.6012], ["Si", 0.6635, 0.3326, 0.599], ["Si", 0.8282, 0.6624, 0.6003], ["Si", 0.8368, 0.1705, 0.6002], ["C", 0.1664, 0.6649, 0.5854], ["C", 0.3335, 0.9989, 0.5855], ["C", 0.1673, 0.1675, 0.5856], ["C", 0.3319, 0.5001, 0.5857], ["C", 0.5019, 0.8342, 0.5866], ["C", 0.4977, 0.3329, 0.5854], ["C", 0.6651, 0.6657, 0.5862], ["C", 0.8322, 0.9991, 0.586], ["C", 0.6669, 0.1667, 0.586], ["C", 0.8308, 0.4991, 0.5857], ["C", 0.9985, 0.8296, 0.5857], ["C", 0.0001, 0.3339, 0.5851], ["Si", 0.1672, 0.666, 0.5443], ["Si", 0.3345, 0.9997, 0.5443], ["Si", 0.1674, 0.1677, 0.5432], ["Si", 0.3331, 0.5007, 0.5446], ["Si", 0.5003, 0.8331, 0.545], ["Si", 0.5001, 0.3335, 0.5443], ["Si", 0.6654, 0.6658, 0.5449], ["Si", 0.832, 0.9995, 0.5436], ["Si", 0.6666, 0.1668, 0.5447], ["Si", 0.8321, 0.4993, 0.5445], ["Si", 0.9992, 0.8316, 0.5433], ["Si", 1.0, 0.3341, 0.5443], ["C", 0.1667, 0.5, 0.5304], ["C", 0.3333, 0.8333, 0.5304], ["C", 0.1667, 1.0, 0.5304], ["C", 0.3333, 0.3333, 0.5304], ["C", 0.5, 0.6667, 0.5304], ["C", 0.5, 0.1667, 0.5304], ["C", 0.6667, 0.5, 0.5304], ["C", 0.8333, 0.8333, 0.5304], ["C", 0.6667, 1.0, 0.5304], ["C", 0.8333, 0.3333, 0.5304], ["C", 0.0, 0.6667, 0.5304], ["C", 0.0, 0.1667, 0.5304], ["Si", 0.1667, 0.5, 0.489], ["Si", 0.3333, 0.8333, 0.489], ["Si", 0.1667, 1.0, 0.489], ["Si", 0.3333, 0.3333, 0.489], ["Si", 0.5, 0.6667, 0.489], ["Si", 0.5, 0.1667, 0.489], ["Si", 0.6667, 0.5, 0.489], ["Si", 0.8333, 0.8333, 0.489], ["Si", 0.6667, 1.0, 0.489], ["Si", 0.8333, 0.3333, 0.489], ["Si", 0.0, 0.6667, 0.489], ["Si", 0.0, 0.1667, 0.489], ["C", 0.1667, 0.6667, 0.4752], ["C", 0.3333, 0.0, 0.4752], ["C", 0.1667, 0.1667, 0.4752], ["C", 0.3333, 0.5, 0.4752], ["C", 0.5, 0.8333, 0.4752], ["C", 0.5, 0.3333, 0.4752], ["C", 0.6667, 0.6667, 0.4752], ["C", 0.8333, 0.0, 0.4752], ["C", 0.6667, 0.1667, 0.4752], ["C", 0.8333, 0.5, 0.4752], ["C", 0.0, 0.8333, 0.4752], ["C", 0.0, 0.3333, 0.4752], ["Si", 0.1667, 0.6667, 0.4339], ["Si", 0.3333, 0.0, 0.4339], ["Si", 0.1667, 0.1667, 0.4339], ["Si", 0.3333, 0.5, 0.4339], ["Si", 0.5, 0.8333, 0.4339], ["Si", 0.5, 0.3333, 0.4339], ["Si", 0.6667, 0.6667, 0.4339], ["Si", 0.8333, 0.0, 0.4339], ["Si", 0.6667, 0.1667, 0.4339], ["Si", 0.8333, 0.5, 0.4339], ["Si", 0.0, 0.8333, 0.4339], ["Si", 0.0, 0.3333, 0.4339], ["C", 1.0, 0.5, 0.4203], ["C", 0.1667, 0.8333, 0.4203], ["C", 0.0, 0.0, 0.4203], ["C", 0.1667, 0.3333, 0.4203], ["C", 0.3333, 0.6667, 0.4203], ["C", 0.3333, 0.1667, 0.4203], ["C", 0.5, 0.5, 0.4203], ["C", 0.6667, 0.8333, 0.4203], ["C", 0.5, 1.0, 0.4203], ["C", 0.6667, 0.3333, 0.4203], ["C", 0.8333, 0.6667, 0.4203], ["C", 0.8333, 0.1667, 0.4203], ["Si", 1.0, 0.5, 0.3789], ["Si", 0.1667, 0.8333, 0.3789], ["Si", 0.0, 0.0, 0.3789], ["Si", 0.1667, 0.3333, 0.3789], ["Si", 0.3333, 0.6667, 0.3789], ["Si", 0.3333, 0.1667, 0.3789], ["Si", 0.5, 0.5, 0.3789], ["Si", 0.6667, 0.8333, 0.3789], ["Si", 0.5, 1.0, 0.3789], ["Si", 0.6667, 0.3333, 0.3789], ["Si", 0.8333, 0.6667, 0.3789], ["Si", 0.8333, 0.1667, 0.3789], ["C", 0.1667, 0.6667, 0.3651], ["C", 0.3333, 0.0, 0.3651], ["C", 0.1667, 0.1667, 0.3651], ["C", 0.3333, 0.5, 0.3651], ["C", 0.5, 0.8333, 0.3651], ["C", 0.5, 0.3333, 0.3651], ["C", 0.6667, 0.6667, 0.3651], ["C", 0.8333, 0.0, 0.3651], ["C", 0.6667, 0.1667, 0.3651], ["C", 0.8333, 0.5, 0.3651], ["C", 0.0, 0.8333, 0.3651], ["C", 0.0, 0.3333, 0.3651], ["H", 0.1667, 0.6667, 0.3417], ["H", 0.3333, 0.0, 0.3417], ["H", 0.1667, 0.1667, 0.3417], ["H", 0.3333, 0.5, 0.3417], ["H", 0.5, 0.8333, 0.3417], ["H", 0.5, 0.3333, 0.3417], ["H", 0.6667, 0.6667, 0.3417], ["H", 0.8333, 0.0, 0.3417], ["H", 0.6667, 0.1667, 0.3417], ["H", 0.8333, 0.5, 0.3417], ["H", 0.0, 0.8333, 0.3417], ["H", 0.0, 0.3333, 0.3417], ["Si", 0.9964, 0.5083, 0.0009], ["Si", 0.1684, 0.8401, 0.9969], ["Si", 0.9948, 0.0011, 0.9988], ["Si", 0.1691, 0.3267, 0.0001], ["Si", 0.3318, 0.6666, 0.9993], ["Si", 0.3363, 0.1657, 0.0002], ["Si", 0.4925, 0.4921, 0.0003], ["Si", 0.6648, 0.8303, 0.998], ["Si", 0.5002, 0.997, 0.9966], ["Si", 0.6623, 0.3325, 0.9982], ["Si", 0.8284, 0.6646, 0.0091], ["Si", 0.8357, 0.1727, 0.9981], ["C", 0.1669, 0.6721, 0.013], ["C", 0.3356, 0.9997, 0.0128], ["C", 0.1656, 0.16, 0.014], ["C", 0.3312, 0.4989, 0.0138], ["C", 0.4999, 0.8325, 0.0128], ["C", 0.4989, 0.3317, 0.0141], ["C", 0.6606, 0.6627, 0.014], ["C", 0.8308, 0.0014, 0.0125], ["C", 0.6658, 0.1673, 0.0116], ["C", 0.8265, 0.4967, 0.0151], ["C", 0.9972, 0.8338, 0.0127], ["C", 0.0025, 0.3382, 0.0126], ["Si", 0.1679, 0.6684, 0.0543], ["Si", 0.3343, 0.9994, 0.0541], ["Si", 0.1662, 0.1653, 0.0549], ["Si", 0.3325, 0.4997, 0.0548], ["Si", 0.5002, 0.834, 0.0541], ["Si", 0.4995, 0.3322, 0.055], ["Si", 0.6644, 0.6657, 0.0558], ["Si", 0.8326, 0.0008, 0.0541], ["Si", 0.6657, 0.1661, 0.0537], ["Si", 0.8314, 0.4981, 0.0562], ["Si", 0.0007, 0.8342, 0.0554], ["Si", 0.0011, 0.3345, 0.0543], ["C", 0.1667, 0.5, 0.0687], ["C", 0.3333, 0.8333, 0.0687], ["C", 0.1667, 1.0, 0.0687], ["C", 0.3333, 0.3333, 0.0687], ["C", 0.5, 0.6667, 0.0687], ["C", 0.5, 0.1667, 0.0687], ["C", 0.6667, 0.5, 0.0687], ["C", 0.8333, 0.8333, 0.0687], ["C", 0.6667, 1.0, 0.0687], ["C", 0.8333, 0.3333, 0.0687], ["C", 0.0, 0.6667, 0.0687], ["C", 0.0, 0.1667, 0.0687], ["Si", 0.1667, 0.5, 0.1101], ["Si", 0.3333, 0.8333, 0.1101], ["Si", 0.1667, 1.0, 0.1101], ["Si", 0.3333, 0.3333, 0.1101], ["Si", 0.5, 0.6667, 0.1101], ["Si", 0.5, 0.1667, 0.1101], ["Si", 0.6667, 0.5, 0.1101], ["Si", 0.8333, 0.8333, 0.1101], ["Si", 0.6667, 1.0, 0.1101], ["Si", 0.8333, 0.3333, 0.1101], ["Si", 0.0, 0.6667, 0.1101], ["Si", 0.0, 0.1667, 0.1101], ["C", 0.1667, 0.6667, 0.1239], ["C", 0.3333, 0.0, 0.1239], ["C", 0.1667, 0.1667, 0.1239], ["C", 0.3333, 0.5, 0.1239], ["C", 0.5, 0.8333, 0.1239], ["C", 0.5, 0.3333, 0.1239], ["C", 0.6667, 0.6667, 0.1239], ["C", 0.8333, 0.0, 0.1239], ["C", 0.6667, 0.1667, 0.1239], ["C", 0.8333, 0.5, 0.1239], ["C", 0.0, 0.8333, 0.1239], ["C", 0.0, 0.3333, 0.1239], ["Si", 0.1667, 0.6667, 0.1651], ["Si", 0.3333, 0.0, 0.1651], ["Si", 0.1667, 0.1667, 0.1651], ["Si", 0.3333, 0.5, 0.1651], ["Si", 0.5, 0.8333, 0.1651], ["Si", 0.5, 0.3333, 0.1651], ["Si", 0.6667, 0.6667, 0.1651], ["Si", 0.8333, 0.0, 0.1651], ["Si", 0.6667, 0.1667, 0.1651], ["Si", 0.8333, 0.5, 0.1651], ["Si", 0.0, 0.8333, 0.1651], ["Si", 0.0, 0.3333, 0.1651], ["C", 1.0, 0.5, 0.1788], ["C", 0.1667, 0.8333, 0.1788], ["C", 0.0, 0.0, 0.1788], ["C", 0.1667, 0.3333, 0.1788], ["C", 0.3333, 0.6667, 0.1788], ["C", 0.3333, 0.1667, 0.1788], ["C", 0.5, 0.5, 0.1788], ["C", 0.6667, 0.8333, 0.1788], ["C", 0.5, 1.0, 0.1788], ["C", 0.6667, 0.3333, 0.1788], ["C", 0.8333, 0.6667, 0.1788], ["C", 0.8333, 0.1667, 0.1788], ["Si", 1.0, 0.5, 0.2202], ["Si", 0.1667, 0.8333, 0.2202], ["Si", 0.0, 0.0, 0.2202], ["Si", 0.1667, 0.3333, 0.2202], ["Si", 0.3333, 0.6667, 0.2202], ["Si", 0.3333, 0.1667, 0.2202], ["Si", 0.5, 0.5, 0.2202], ["Si", 0.6667, 0.8333, 0.2202], ["Si", 0.5, 1.0, 0.2202], ["Si", 0.6667, 0.3333, 0.2202], ["Si", 0.8333, 0.6667, 0.2202], ["Si", 0.8333, 0.1667, 0.2202], ["C", 0.1667, 0.6667, 0.2339], ["C", 0.3333, 0.0, 0.2339], ["C", 0.1667, 0.1667, 0.2339], ["C", 0.3333, 0.5, 0.2339], ["C", 0.5, 0.8333, 0.2339], ["C", 0.5, 0.3333, 0.2339], ["C", 0.6667, 0.6667, 0.2339], ["C", 0.8333, 0.0, 0.2339], ["C", 0.6667, 0.1667, 0.2339], ["C", 0.8333, 0.5, 0.2339], ["C", 0.0, 0.8333, 0.2339], ["C", 0.0, 0.3333, 0.2339], ["H", 0.1667, 0.6667, 0.2573], ["H", 0.3333, 0.0, 0.2573], ["H", 0.1667, 0.1667, 0.2573], ["H", 0.3333, 0.5, 0.2573], ["H", 0.5, 0.8333, 0.2573], ["H", 0.5, 0.3333, 0.2573], ["H", 0.6667, 0.6667, 0.2573], ["H", 0.8333, 0.0, 0.2573], ["H", 0.6667, 0.1667, 0.2573], ["H", 0.8333, 0.5, 0.2573], ["H", 0.0, 0.8333, 0.2573], ["H", 0.0, 0.3333, 0.2573], ["O", 0.9731, 0.5268, 0.9666], ["La", 0.9151, 0.691, 0.9337], ["O", 0.5277, 0.8655, 0.8151], ["La", 0.6404, 0.5273, 0.8627], ["N", 0.3409, 0.8626, 0.6932], ["O", 0.4808, 0.4757, 0.9647], ["O", 0.796, 0.2971, 0.6991], ["La", 0.1192, 0.5376, 0.7378], ["N", 0.789, 0.561, 0.8141], ["O", 0.4754, 0.6232, 0.8558], ["Zr", 0.476, 0.3286, 0.6644], ["N", 0.9542, 0.2161, 0.8134], ["O", 0.1872, 0.2082, 0.7791], ["N", 0.6662, 0.8035, 0.9616], ["N", 0.1617, 0.8656, 0.9599], ["O", 0.6479, 0.3233, 0.6354], ["O", 0.1377, 0.9161, 0.9033], ["Zr", 0.5884, 0.8567, 0.8597], ["N", 0.4903, 0.4953, 0.638], ["Zr", 0.2995, 0.9885, 0.6642], ["La", 0.924, 0.0257, 0.6662], ["La", 0.3234, 0.4704, 0.7983], ["N", 0.6788, 0.8335, 0.6397], ["N", 0.0441, 0.3662, 0.8904], ["O", 0.3309, 0.1618, 0.6346], ["Zr", 0.1864, 0.02, 0.7856], ["N", 0.1844, 0.9875, 0.8329], ["Zr", 0.9607, 0.1261, 0.7772], ["Zr", 0.5826, 0.0322, 0.7849], ["O", 0.5586, 0.2715, 0.8841], ["La", 0.0062, 0.6486, 0.6707], ["Zr", 0.9957, 0.5264, 0.8764], ["O", 0.6512, 0.4735, 0.6889], ["O", 0.1477, 0.5233, 0.6879], ["O", 0.5465, 0.8146, 0.9054], ["Zr", 0.973, 0.878, 0.8709], ["La", 0.9132, 0.4158, 0.8012], ["N", 0.479, 0.3238, 0.7522], ["O", 0.7813, 0.8097, 0.8425], ["O", 0.8509, 0.1873, 0.9626], ["O", 0.4828, 0.6575, 0.6843], ["N", 0.8428, 0.1685, 0.637], ["Zr", 0.3827, 0.0052, 0.7282], ["O", 0.3118, 0.2175, 0.9076], ["O", 0.2196, 0.3313, 0.8467], ["O", 0.6575, 0.3477, 0.9625], ["Zr", 0.667, 0.665, 0.6656], ["O", 0.9916, 0.4994, 0.6346], ["N", 0.4512, 0.3216, 0.8285], ["O", 0.8258, 0.795, 0.6932], ["Zr", 0.1725, 0.0512, 0.9379], ["O", 0.5787, 0.5909, 0.7885], ["Zr", 0.7803, 0.7326, 0.8009], ["N", 0.7448, 0.0654, 0.8709], ["O", 0.0803, 0.6266, 0.9154], ["N", 0.2105, 0.0401, 0.7377], ["Zr", 0.5205, 0.6429, 0.9345], ["Zr", 0.6271, 0.1731, 0.856], ["Zr", 0.0, 0.883, 0.7251], ["O", 0.8961, 0.6537, 0.8788], ["La", 0.28, 0.8117, 0.8245], ["O", 0.1652, 0.8279, 0.6339], ["Zr", 0.7848, 0.1286, 0.7256], ["O", 0.1025, 0.9462, 0.6804], ["O", 0.4559, 0.9512, 0.8629], ["O", 0.3138, 0.3401, 0.6888], ["O", 0.859, 0.8615, 0.9061], ["Zr", 0.2671, 0.4984, 0.8733], ["Zr", 0.2867, 0.1818, 0.8576], ["O", 0.2716, 0.4426, 0.7472], ["O", 0.9923, 0.0005, 0.9624], ["O", 0.9491, 0.2857, 0.7529], ["O", 0.6855, 0.0131, 0.6868], ["Zr", 0.4984, 0.8433, 0.6674], ["N", 0.4516, 0.1644, 0.6932], ["N", 0.5972, 0.1189, 0.7415], ["O", 0.4973, 0.9856, 0.9609], ["O", 0.1764, 0.3045, 0.9654], ["O", 0.7728, 0.4267, 0.7596], ["O", 0.3517, 0.9514, 0.7772], ["O", 0.83, 0.6666, 0.6361], ["Zr", 0.7004, 0.189, 0.6598], ["O", 0.1656, 0.332, 0.6351], ["N", 0.4982, 0.0033, 0.6391], ["O", 0.328, 0.6614, 0.9634], ["La", 0.7685, 0.0025, 0.9286], ["O", 0.3179, 0.5425, 0.915], ["Zr", 0.284, 0.49, 0.6651], ["Zr", 0.6456, 0.3403, 0.7256], ["La", 0.0845, 0.4208, 0.9405], ["O", 0.172, 0.5862, 0.7879], ["O", 0.7448, 0.0043, 0.7652], ["Zr", 0.5942, 0.3862, 0.7937], ["O", 0.8394, 0.3509, 0.8528], ["O", 0.0216, 0.7074, 0.7226], ["O", 0.0548, 0.0928, 0.8719], ["O", 0.9501, 0.0709, 0.7173], ["O", 0.3504, 0.1735, 0.9639], ["N", 0.1763, 0.6072, 0.8534], ["N", 0.6176, 0.5373, 0.915], ["La", 0.3217, 0.8255, 0.9259], ["Zr", 0.9572, 0.207, 0.8583], ["N", 0.9668, 0.902, 0.7748], ["Zr", 0.5132, 0.3366, 0.9312], ["Zr", 0.2925, 0.2733, 0.7332], ["N", 0.6351, 0.2054, 0.8096], ["O", 0.3401, 0.6712, 0.636]]}, "definitions": "The barrier for holes is the channel's valence edge less the insulator's, and that for electrons is the insulator's conduction edge less the channel's. By our own rule, the glass's valence edge passes over one filled level for every 20 anions, which in oxides usually puts it 0.2 to 0.7 eV under the highest, and with nitrogen can put it further. Its conduction edge passes over up to as many empty levels that are spread over fewer than ten atoms.", "run_times": ["r²SCAN and HSE06 on the channel's crystal (8 atoms): 8 s on 16 vCPUs (Intel Xeon).", "melt, quench and vibrations of the glass with PET-MAD, 6 runs (97 atoms): 1,765 to 2,330 s each on 4 vCPUs (AMD EPYC).", "r²SCAN relaxation of the glass in the DFT code, 6 runs (97 atoms): 179 to 598 s each on 16 vCPUs (AMD EPYC).", "levels of the glass in the DFT code, once with HSE06 and twice with dielectric-dependent PBE0, 6 runs (97 atoms): 242 to 508 s each on 16 vCPUs (AMD EPYC, Intel Xeon).", "melt and quench of the insulator on the channel with PET-MAD, 10 runs (275 atoms): 954 to 1,276 s each on 16 vCPUs (AMD EPYC).", "r²SCAN relaxation of the stack in the DFT code, 10 runs (371 atoms): 289 to 751 s each on 16 vCPUs (Intel Xeon)."]}